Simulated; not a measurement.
{"material": "amorphous SiO₂/largely crystalline HfO₂ with an oxide layer of 75% Ba and 25% Pb", "family": "dipole layers between amorphous silica and largely crystalline hafnia", "design": {"dopant": "Pb", "codopant": "Ba", "share": 75}, "added_cations_1e14_per_cm2": {"Ba": 5.44, "Pb": 1.81}, "method": "Learned potentials made this structure. NEP89 quenched the two films, and PET-MAD relaxed them, and then, with every mass set to 25 u, melted the middle of the stack at 5000 K, held it at 3200 K for 4.5 ps, cooled it to 1400 K in 9 ps and then to 100 K, and relaxed it. r²SCAN at 500 eV (PAW, Γ point, dipole correction) then relaxed it for up to 12 steps, towards 0.12 eV/Å. Atoms tagged 0 stayed where the potentials put them, and those tagged 2 moved as one body. The undoped stacks' and crystalline oxides' values were calculated beforehand in the DFT code, with the same PAW files. A threshold shift is the vacuum step of a blank, which is the same stack with a layer of HfO₂, less this stack's.", "check_against_measurements": "This method missed its check: for six elements, differences between mean shifts were 0.32 V off, where 0.25 was allowed and predicting no change gives 0.44. That supports a large change's direction, and not its size. The other quantities are unchecked. No measured shift was compared for Ba. No measured shift was compared for Pb.", "limits": "There is no silicon channel, gate metal or fixed charge, and the layer was put at the interface by hand. The potentials have no explicit long-range electrostatics. PET-MAD's energies favour large dipoles more than r²SCAN's do, so it probably exaggerates differences between layers. The slab's free faces can set its gap. The melt's height is fixed by an assumed volume for each oxide, which the added thickness mostly repeats.", "note": "This is one small glass. Its step scatters from glass to glass by 0.6 to 1.2 V, depending on the layer, so only the mean of many is a prediction. A state's shares are as the DFT code divides it among the atoms, and another division would give other shares.", "zero_of_the_shifts": "The blank only adds HfO₂ to HfO₂, which should shift nothing, yet its vacuum step lies 0.26 ± 0.05 V from that of the stack with no layer, for an unknown cause. So the zero of these shifts is unsure by about that much, and those from the blank were mostly more negative than the measured ones.", "threshold_shift_of_all_cells_V": {"mean": -1.368, "standard_error": 0.085, "cells": 128, "mean_from_the_stack_with_no_layer": -1.103}, "r2SCAN": {"vacuum_step_hafnia_less_silica_eV": -0.363, "slab_gap_eV": 4.023, "highest_filled_state_shares": {"O": 0.94, "Si": 0.01, "Hf": 0.02, "Pb": 0.0, "Ba": 0.02}, "lowest_empty_state_shares": {"O": 0.39, "Si": 0.0, "Hf": 0.6, "Pb": 0.0, "Ba": 0.01}, "threshold_shift_V": -1.314, "largest_force_left_eV_per_angstrom": 0.107, "dopants": {"Ba": {"effective_coordination_number": 6.43, "oxygen_bond_angstrom": 2.742, "share_of_its_oxygens_on_Si": 0.47, "share_of_its_oxygens_on_Hf": 0.71}, "Pb": {"effective_coordination_number": 4.26, "oxygen_bond_angstrom": 2.436, "share_of_its_oxygens_on_Si": 0.3, "share_of_its_oxygens_on_Hf": 0.9}}, "Si_O_Si_bridges": 42, "oxygens_on_one_Si": 12, "O_O_bonds": 0}, "structure_from_the_learned_potentials": {"cell_angstrom": [10.5, 10.5, 30.0], "elements": "O O O O Si O O Si Si Si O O Si O O O O Si Si O O O O O Si Si O Si O O O O O Si Si Si O Si Si Si Si O O O O O O Si O O O O O O O O O O Si Si Si O O Si O O Si O O O Si O O O Hf O O Hf O O O Hf O O Hf O Hf Hf O O O O Hf Hf Hf O O O Hf Hf O O O O O O O Hf Hf Hf Hf O O Hf Hf O O O O Hf O O Hf Hf O Hf O Hf O O O Hf O O O O O O Hf O O O O O Pb O O O O O O O Ba Ba Pb Ba O Ba Ba Ba", "tags": "0100101111100111011011101001101010000000011100100110101000010000011011102121121212222122211211122112222222111111122211111211211212121212222212111111111111111111", "positions_angstrom": [[6.782, 2.084, 7.619], [8.877, 8.27, 10.944], [2.41, 1.189, 8.417], [6.141, 0.869, 5.38], [10.301, 7.866, 11.671], [6.708, 7.78, 6.648], [4.89, 7.663, 12.289], [0.086, 0.479, 11.52], [10.258, 5.359, 9.934], [5.033, 8.975, 13.302], [3.822, 3.908, 13.06], [4.824, 8.987, 5.501], [7.979, 6.825, 7.066], [5.581, 2.366, 12.025], [4.435, 6.254, 9.986], [0.454, 6.729, 10.671], [10.348, 5.186, 8.301], [2.512, 0.433, 9.846], [8.148, 7.244, 9.937], [9.706, 1.882, 8.022], [1.452, 1.1, 10.884], [6.235, 8.635, 14.358], [8.637, 5.714, 10.244], [5.014, 4.557, 7.817], [5.322, 0.902, 11.305], [10.426, 5.354, 6.686], [1.465, 5.712, 6.234], [7.602, 4.13, 16.512], [2.176, 9.396, 9.44], [2.702, 5.34, 8.512], [0.047, 4.027, 10.714], [10.083, 3.88, 6.13], [6.051, 3.693, 16.155], [9.359, 0.531, 8.856], [7.016, 2.098, 6.007], [4.957, 0.007, 6.108], [5.346, 5.989, 5.558], [6.513, 0.741, 8.476], [1.21, 9.049, 8.14], [5.143, 7.518, 6.168], [9.977, 2.309, 6.476], [6.613, 7.357, 10.354], [0.44, 9.389, 11.738], [3.7, 9.454, 14.013], [9.336, 6.486, 6.191], [7.905, 10.429, 8.495], [3.874, 0.599, 10.684], [2.366, 6.455, 7.385], [0.948, 1.643, 6.141], [5.704, 10.248, 12.383], [6.28, 1.031, 10.029], [7.331, 5.355, 7.255], [8.536, 2.775, 16.668], [8.602, 1.874, 5.667], [4.157, 3.736, 10.284], [1.222, 7.476, 7.93], [6.362, 3.542, 5.606], [3.753, 7.246, 7.031], [2.174, 0.802, 6.821], [5.441, 6.628, 11.182], [5.979, 4.816, 6.536], [10.334, 9.829, 8.415], [5.356, 10.391, 7.705], [4.13, 4.898, 9.133], [1.809, 9.721, 6.792], [10.03, 7.503, 13.206], [4.784, 3.825, 11.832], [3.577, 0.885, 6.0], [9.398, 0.777, 10.438], [5.858, 5.122, 11.796], [8.127, 1.212, 16.967], [8.545, 7.534, 8.386], [7.687, 5.653, 22.794], [4.301, 1.168, 18.605], [2.435, 6.772, 23.09], [2.503, 6.693, 20.94], [5.369, 6.488, 16.401], [9.437, 1.52, 23.092], [2.71, 3.844, 20.543], [7.685, 8.179, 22.602], [9.627, 1.773, 20.91], [4.185, 4.188, 24.19], [4.177, 2.932, 22.607], [5.935, 8.144, 24.553], [2.435, 1.523, 23.092], [9.246, 0.207, 16.346], [5.937, 6.77, 23.085], [4.184, 9.437, 24.188], [2.438, 5.338, 24.62], [0.13, 4.559, 19.765], [9.448, 6.977, 21.002], [0.682, 8.178, 22.604], [6.595, 7.991, 16.285], [1.986, 0.249, 18.628], [4.07, 5.32, 20.597], [5.938, 5.336, 24.614], [0.683, 2.929, 22.609], [2.451, 10.44, 16.78], [9.894, 6.177, 14.914], [5.936, 1.521, 23.09], [9.436, 2.893, 24.562], [2.433, 8.145, 24.56], [5.935, 0.085, 24.617], [2.436, 0.087, 24.618], [4.185, 0.406, 22.798], [7.685, 2.928, 22.606], [0.753, 5.332, 16.143], [9.759, 8.794, 17.245], [4.177, 2.246, 20.284], [0.817, 2.828, 20.42], [4.348, 8.242, 20.412], [5.928, 1.677, 20.977], [0.175, 10.002, 18.65], [0.685, 9.434, 24.189], [7.686, 9.433, 24.187], [9.436, 0.083, 24.619], [8.574, 7.741, 15.727], [2.926, 9.111, 19.367], [5.582, 6.669, 21.037], [5.938, 10.438, 18.245], [7.278, 4.881, 17.923], [7.686, 0.404, 22.8], [1.552, 3.642, 16.861], [5.217, 4.953, 17.638], [9.435, 8.142, 24.556], [0.512, 6.455, 20.084], [4.204, 6.466, 18.939], [7.687, 4.187, 24.187], [3.417, 4.163, 17.121], [9.434, 5.336, 24.616], [5.127, 3.943, 19.543], [0.686, 4.185, 24.193], [2.368, 1.323, 20.784], [5.934, 2.896, 24.558], [8.25, 5.088, 15.41], [0.686, 0.402, 22.799], [0.688, 5.651, 22.8], [2.434, 2.896, 24.564], [9.438, 6.77, 23.087], [4.177, 8.181, 22.604], [7.672, 8.876, 17.874], [4.185, 5.655, 22.799], [0.17, 7.332, 18.385], [5.806, 9.436, 19.994], [7.749, 3.075, 20.197], [1.271, 2.298, 18.462], [6.669, 0.781, 16.347], [10.082, 4.853, 13.526], [7.732, 1.073, 18.577], [10.101, 1.226, 12.836], [5.117, 9.127, 17.06], [0.573, 8.42, 15.762], [8.558, 9.503, 20.475], [1.419, 3.364, 12.824], [1.555, 10.268, 14.785], [8.431, 3.678, 12.218], [1.828, 2.522, 15.364], [4.418, 1.931, 15.371], [2.856, 7.65, 16.892], [8.574, 9.738, 13.893]]}, "structure_after_r2SCAN": {"cell_angstrom": [10.5, 10.5, 30.0], "elements": "O O O O Si O O Si Si Si O O Si O O O O Si Si O O O O O Si Si O Si O O O O O Si Si Si O Si Si Si Si O O O O O O Si O O O O O O O O O O Si Si Si O O Si O O Si O O O Si O O O Hf O O Hf O O O Hf O O Hf O Hf Hf O O O O Hf Hf Hf O O O Hf Hf O O O O O O O Hf Hf Hf Hf O O Hf Hf O O O O Hf O O Hf Hf O Hf O Hf O O O Hf O O O O O O Hf O O O O O Pb O O O O O O O Ba Ba Pb Ba O Ba Ba Ba", "tags": "0100101111100111011011101001101010000000011100100110101000010000011011102121121212222122211211122112222222111111122211111211211212121212222212111111111111111111", "positions_angstrom": [[6.782, 2.084, 7.619], [8.939, 8.238, 10.922], [2.41, 1.189, 8.417], [6.141, 0.869, 5.38], [10.389, 7.832, 11.605], [6.708, 7.78, 6.648], [4.824, 7.649, 12.181], [0.107, 0.444, 11.493], [10.282, 5.299, 9.935], [5.063, 8.928, 13.194], [3.809, 4.082, 12.982], [4.824, 8.987, 5.501], [7.979, 6.825, 7.066], [5.526, 2.36, 12.042], [4.474, 6.264, 9.926], [0.507, 6.678, 10.61], [10.348, 5.186, 8.301], [2.528, 0.42, 9.838], [8.187, 7.212, 9.938], [9.706, 1.882, 8.022], [1.456, 1.097, 10.853], [6.258, 8.453, 14.195], [8.667, 5.685, 10.246], [5.014, 4.557, 7.817], [5.328, 0.904, 11.3], [10.426, 5.354, 6.686], [1.465, 5.712, 6.234], [7.787, 3.775, 16.194], [2.208, 9.386, 9.414], [2.702, 5.34, 8.512], [0.066, 3.93, 10.641], [10.083, 3.88, 6.13], [6.239, 3.323, 15.841], [9.359, 0.531, 8.856], [7.016, 2.098, 6.007], [4.957, 0.007, 6.108], [5.346, 5.989, 5.558], [6.513, 0.741, 8.476], [1.21, 9.049, 8.14], [5.143, 7.518, 6.168], [9.977, 2.309, 6.476], [6.659, 7.365, 10.366], [0.515, 9.361, 11.616], [3.77, 9.488, 13.916], [9.336, 6.486, 6.191], [7.905, 10.429, 8.495], [3.882, 0.567, 10.692], [2.366, 6.455, 7.385], [0.948, 1.643, 6.141], [5.775, 10.219, 12.326], [6.27, 1.068, 10.016], [7.331, 5.355, 7.255], [8.733, 2.422, 16.366], [8.602, 1.874, 5.667], [4.18, 3.727, 10.26], [1.222, 7.476, 7.93], [6.362, 3.542, 5.606], [3.753, 7.246, 7.031], [2.174, 0.802, 6.821], [5.467, 6.611, 11.133], [5.979, 4.816, 6.536], [10.334, 9.829, 8.415], [5.356, 10.391, 7.705], [4.13, 4.898, 9.133], [1.809, 9.721, 6.792], [10.142, 7.517, 13.142], [4.799, 3.856, 11.813], [3.577, 0.885, 6.0], [9.401, 0.757, 10.438], [5.918, 5.113, 11.726], [8.351, 0.866, 16.719], [8.545, 7.534, 8.386], [7.864, 5.304, 22.5], [4.514, 0.844, 18.295], [2.612, 6.423, 22.797], [2.684, 6.342, 20.653], [5.515, 6.17, 16.142], [9.614, 1.172, 22.798], [2.887, 3.487, 20.246], [7.862, 7.83, 22.308], [9.796, 1.44, 20.622], [4.362, 3.84, 23.897], [4.354, 2.583, 22.314], [6.112, 7.796, 24.26], [2.612, 1.175, 22.798], [9.51, -0.138, 16.156], [6.114, 6.422, 22.792], [4.361, 9.089, 23.894], [2.615, 4.989, 24.326], [0.31, 4.205, 19.46], [9.607, 6.606, 20.717], [0.859, 7.83, 22.31], [6.683, 7.713, 16.07], [2.087, -0.135, 18.451], [4.248, 4.969, 20.298], [6.115, 4.988, 24.32], [0.86, 2.581, 22.315], [2.514, 10.051, 16.593], [10.087, 6.024, 14.758], [6.113, 1.172, 22.796], [9.613, 2.545, 24.268], [2.61, 7.797, 24.266], [6.112, -0.264, 24.323], [2.613, -0.262, 24.324], [4.362, 0.058, 22.504], [7.862, 2.58, 22.312], [0.932, 4.938, 15.856], [9.874, 8.418, 17.052], [4.361, 1.9, 19.985], [0.991, 2.492, 20.142], [4.516, 7.88, 20.136], [6.109, 1.326, 20.668], [0.298, 9.6, 18.473], [0.862, 9.085, 23.895], [7.863, 9.085, 23.893], [9.613, -0.265, 24.325], [8.639, 7.446, 15.508], [3.074, 8.744, 19.118], [5.755, 6.319, 20.738], [6.162, 10.102, 18.073], [7.461, 4.54, 17.596], [7.863, 0.055, 22.506], [1.707, 3.276, 16.629], [5.396, 4.584, 17.33], [9.612, 7.794, 24.263], [0.686, 6.092, 19.835], [4.364, 6.091, 18.639], [7.864, 3.838, 23.893], [3.588, 3.748, 16.87], [9.612, 4.988, 24.322], [5.31, 3.592, 19.244], [0.863, 3.837, 23.899], [2.543, 0.96, 20.483], [6.111, 2.548, 24.264], [8.47, 4.706, 15.078], [0.863, 0.054, 22.505], [0.865, 5.302, 22.506], [2.611, 2.547, 24.27], [9.614, 6.421, 22.793], [4.354, 7.832, 22.31], [7.808, 8.538, 17.682], [4.362, 5.306, 22.505], [0.302, 6.945, 18.147], [5.966, 9.103, 19.785], [7.939, 2.764, 19.918], [1.41, 1.914, 18.198], [6.945, 0.355, 16.056], [10.28, 4.935, 13.206], [7.934, 0.766, 18.316], [10.126, 1.136, 12.836], [5.246, 8.856, 16.878], [0.671, 7.926, 15.6], [8.756, 9.143, 20.256], [1.505, 3.274, 12.763], [1.495, 10.048, 14.658], [8.461, 3.679, 12.269], [1.95, 2.104, 15.162], [4.527, 1.383, 15.379], [3.002, 7.317, 16.632], [8.542, 9.596, 13.722]]}, "run_times": ["melt and quench of 2 cells with the learned potential PET-MAD, 64 runs (160 atoms): 2,989 to 5,808 s each on 4 vCPUs (AMD EPYC, Intel Xeon).", "r²SCAN relaxation, 128 runs (160 atoms): 133 to 1,210 s each on 16 vCPUs (AMD EPYC, Intel Xeon).", "HSE06 single point, 4 runs (160 atoms): 426 to 1,100 s each on 16 vCPUs (AMD EPYC, Intel Xeon)."]}